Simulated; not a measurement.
{"formula": "AuSnIrS3", "space_group": "Cmcm", "property": "surface energy and work function", "of": {"face": "(0 0 1)", "terminations": ["S, with Ir at 0.25 Å beneath it as cut", "AuSnS, with S at 2.00 Å beneath it as cut"]}, "method": {"name": "r²SCAN on a slab", "program": "dft", "known_error": "In our r²SCAN tests, work functions were 0.2 eV too low on average and up to 0.7 (37 faces of 16 crystals), and five elements' mean surface energies within 21% of measurement; compounds' are untested."}, "notes": ["The surface stress is rough: in our test on one face of a metal, it went from 0.8 to 1.9 N/m with the mesh and the thickness.", "The cut breaks 3.6 Au–S (2.48 Å), 3.6 Ir–S (2.35 Å) and 3.6 Sn–S (2.70 Å) bonds per nm², for the two new faces together.", "The slab's two sides differ, so its energy and stress are their means, and any pair of numbers is in the order of the terminations.", "The slab is bare and stoichiometric. A learned potential (PET-OMat) chose its cut and starting positions, from which r²SCAN relaxed it, with its middle held. A reconstruction may have been missed, and no other thickness was tried.", "The values leave out spin–orbit coupling."], "values": {"mean_surface_energy_J_per_m2": 0.52, "work_function_eV": [5.59, 4.54], "mean_tensile_surface_stress_averaged_over_directions_N_per_m": 0.1, "outer_atoms_move_out_from_slab_middle_A": [{"S": 0.01}, {"Au": -0.37, "Sn": -0.12, "S": 0.11}]}, "structure": {"cell": {"a": 3.599, "b": 15.269, "c": 8.995}, "sites": [["Au", "4c", 0, 0.302, 0.25], ["Sn", "4c", 0, 0.6681, 0.25], ["Ir", "4a", 0, 0, 0], ["S", "4c", 0, 0.045, 0.25], ["S", "8f", 0, 0.3985, 0.0276]], "relaxed_in": "r²SCAN", "starting_structure": "a calculated one from the Open Quantum Materials Database", "slab": {"atoms": 24, "thickness_A": 18.0, "surface_cell": {"a": 3.6, "b": 7.84, "gamma": 76.7}}}, "ground_state": {"method": "r²SCAN", "program": "dft", "energy_above_hull_meV_per_atom": 84, "magnetic_order": "none"}, "notes_on_the_results": {"notes": ["Another cut of this face gives 0.54 J/m²."]}, "run_times": {"this_property": ["The learned potential PET-OMat, first guess at the structure, which DFT may not use (12 atoms): 12 s on 4 vCPUs (Intel Xeon).", "The learned potential PET-OMat, screening and relaxations of candidate slabs, 3 runs (at most 112 atoms): from 51 s (1 face) to 5.1 min (14 faces) on 16 vCPUs, summing to 7.5 min.", "r²SCAN relaxation in a fixed cell, 4 runs (cell with vacuum): from 27 s (24 atoms, 55 k-points, 6 steps) to 1.7 min (48 atoms, 33 k-points, 9 steps) on 16 vCPUs, summing to 4.2 min.", "r²SCAN single point, 8 runs: from 30 s (12 atoms, 1,008 k-points) to 2.0 min (36 atoms, 64 k-points, cell with vacuum) on 16 vCPUs, summing to 8.8 min.", "Together these used 5.5 vCPU-hours.", "These runs were for 4 cuts of its faces together."]}}